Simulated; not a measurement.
{"formula": "Ba3CaSi2", "space_group": "Ibam", "property": "point defect", "of": {"defect": "Li on Ca's site"}, "method": {"name": "DD-RSH-CAM supercell at one k-point, with the atoms held where r²SCAN left them after a search in PBEsol, and corrected for its size", "program": "VASP 6.6.1, with our DFT code for the band gap and the permittivities, and pydefect 0.10.1 for the correction", "known_error": "Four deep acceptors' levels were 0.4 to 1.2 eV deeper than measured."}, "notes": ["Charges from +3 to −1 were calculated, in a supercell of 48 atoms whose images lie 10.6 Å apart. There, at one mean-value k-point, away from Γ, VASP relaxed 18 defect structures with PBEsol, and then, with r²SCAN, the best at each charge that the defect held. A relaxation stops, often at its first step in the second functional, once it is predicted to gain under 4 meV more in the first or 8 meV in the second, and that gain is counted. One that runs out of steps may have up to 50 meV left. The size correction (after Kumagai and Oba) uses a static permittivity of 21 to 63 by axis, from our DFT code's perturbation theory with r²SCAN. That functional gives this crystal a direct gap of only 0.15 eV, so the permittivity is a rough one, from a coarse k-mesh that avoids the points of high symmetry.", "Only the nearest neighbours are listed, so longer bonds may be left out.", "A shallow level's depth isn't the hybrid's own, since the model takes its mass and permittivity from the study in r²SCAN."], "caution": "Some of these results are doubtful; see the notes after them.", "values": {"host_band_gap_eV": 0.23, "stable_charges": [0, -1], "transition_levels": [{"charges": "0/-1", "above_valence_band_eV": 0.0, "below_conduction_band_eV": 0.23, "kind": "shallow acceptor"}]}, "structure": {"cell": {"a": 7.693, "b": 16.066, "c": 7.276}, "sites": [["Ba", "4a", 0, 0, 0.25], ["Ba", "8j", 0.204, 0.313, 0], ["Ca", "4b", 0.5, 0, 0.25], ["Si", "8j", 0.2225, 0.6131, 0]], "relaxed_in": "r²SCAN", "starting_structure": "a calculated one from the Alexandria database"}, "ground_state": {"method": "r²SCAN", "program": "our DFT code", "energy_above_hull_meV_per_atom": 44, "magnetic_order": "none"}, "notes_on_the_results": {"notes": ["Those differ slightly, which adds to the error of any difference between the runs, and can by itself fail a check.", "VASP then ran DD-RSH-CAM on two of the defect's structures and on the perfect cell, with the atoms held. Those are the states that were stable in r²SCAN or might become so, and the hybrid hasn't tested any other charge. The valence-band top is the perfect cell's highest level, moved by r²SCAN's step from its k-point to the true top, and the gap of 0.2 eV is DD-RSH-CAM's by our DFT code. DD-RSH-CAM's share of exact exchange falls from 100% at short range to 6% at long range, which is the inverse of the crystal's electronic permittivity, and is half way between at 0.4 Å.", "As the Fermi level rises through the gap, the defect's charge goes from 0 to −1. (0/−1) is shallow: no deeper state of its hole was found, and a hydrogen-like model with a calculated band mass of 0.37 free-electron masses binds it by under 0.01 eV. No positive state was found to be stable in the gap.", "Counting from the valence-band top, the study from r²SCAN's energies, in HSE06's gap of 0.3 eV, has (0/−1) shallow, under 0.01 eV from the valence-band top by a hydrogen-like model.", "At a charge of −1, it has 4 Si at 3.07 to 3.12 Å, 2 Ca at 3.56 Å and 4 Ba at 3.71 to 3.74 Å, where Ca had 4 Si at 3.09 Å, 2 Ca at 3.64 Å and 4 Ba at 3.85 Å.", "The remaining notes are on the crystal's structure and ground state.", "In r²SCAN, a gap as narrow as this crystal's is often half the real one, or less."]}, "run_times": {"this_property": ["Our DFT code, r²SCAN DFPT permittivity and Born charges with their ground state (12 atoms, 96 k-points, 384-point k-mesh for the density and further k-points of its own for the field's response): 1.9 min on 16 vCPUs (Intel Xeon).", "Our DFT code, RPA@r²SCAN dielectric matrix at one q-point with its ground state (12 atoms, 3 k-points, 1,876 empty bands, 150 eV screening cutoff): 59 s on 16 vCPUs (Intel Xeon).", "Our DFT code, DD-RSH-CAM single point (12 atoms, 32 k-points): 2.0 min on 16 vCPUs (Intel Xeon).", "Our DFT code, DD-RSH-CAM's screened stand-in single point with band energies, 4 runs (12 atoms, 32 k-points): from 2.8 min (bands at 1 k-point) to 5.9 min (bands at 4 k-points) on 16 vCPUs, summing to 17 min.", "Our DFT code, r²SCAN single point, 2 runs (12 atoms): 5 s (24 k-points) and 9 s (96 k-points) on 4 vCPUs (AMD EPYC).", "Our DFT code, HSE06 single point with band energies, 3 runs (12 atoms, 32 k-points): from 2.4 min to 3.3 min (both of those: bands at 4 k-points) on 16 vCPUs, summing to 8.3 min.", "Our DFT code, r²SCAN single point with band energies (12 atoms, 48 k-points, bands at 4 k-points): 17 s on 4 vCPUs (Intel Xeon).", "Our DFT code, r²SCAN DFPT permittivity and Born charges with their ground state (12 atoms, 16 k-points): 2.3 min on 16 vCPUs (AMD EPYC).", "Our DFT code, r²SCAN DFPT Γ-point phonons with their ground state (12 atoms, 16 k-points): 9.3 min on 16 vCPUs (Intel Xeon).", "pydefect, finite-size charge corrections, 21 runs: 2 to 3 s each on 4 vCPUs (AMD EPYC), summing to 52 s.", "Its runs, timed or not, include those on the perfect crystal, and the semilocal search for the defect's structures."]}}